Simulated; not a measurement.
{"formula": "Te2BrCl", "space_group": "C2/m", "property": "band gap", "method": {"name": "HSE06, without phonons or spin–orbit coupling, but for the values that name the coupling", "program": "dft", "known_error": "In our tests on 150 semiconductors to which it gave 1 to 4 eV, HSE06 missed the measured gap by 0.3 eV on average, and was up to about 1 eV too narrow in ionic ones."}, "notes": ["The change that spin–orbit coupling makes to the gap is from HSE06 made self-consistent with it.", "In our tests on 16 gaps under 4 eV, HSE06 with the coupling was 0.2 eV narrower than measured on average, and it can be 1 eV narrower in an ionic crystal.", "Coordinates of k are in the reciprocal axes of the conventional cell."], "caution": "The crystal's structure or ground state is in some doubt; see the notes after the results.", "values": {"band_gap_eV": 1.44, "gap_type": "indirect", "valence_top_at": "zone-boundary point k = (0, 0, 0.5)", "conduction_bottom_at": "zone-boundary point k = (1, 0, 0)", "least_direct_gap_eV": 1.51, "least_direct_gap_at": "zone-boundary point k = (1, 0, −0.5)", "band_gap_with_spin_orbit_eV": 1.32, "gap_type_with_spin_orbit": "direct, or nearly so", "least_direct_gap_with_spin_orbit_eV": 1.32}, "structure": {"cell": {"a": 14.374, "b": 4.089, "c": 10.879, "beta": 127.8}, "sites": [["Te", "4i", 0.0759, 0, 0.3449], ["Te", "4i", 0.3028, 0, 0.6976], ["Br", "4i", 0.3464, 0, 0.3068], ["Cl", "4i", 0.0923, 0, 0.9286]], "relaxed_in": "r²SCAN+rVV10", "starting_structure": "a calculated one, made by putting other elements into a structure from the Materials Project or the Crystallography Open Database and relaxing it with the learned potential PET-OMat"}, "ground_state": {"method": "r²SCAN+rVV10", "program": "dft", "energy_above_hull_meV_per_atom": 22, "band_gap_eV": 0.96, "band_gap_with_spin_orbit_eV": 0.9, "magnetic_order": "none"}, "notes_on_the_results": {"notes": ["The remaining notes are on the crystal's structure and ground state.", "The crystal's relaxation moved far from the starting structure."]}, "run_times": {"this_property": ["HSE06 single point with band energies, 2 runs (8 atoms): 7 s (24 k-points, bands at 2 k-points) and 25 s (81 k-points, bands at 5 k-points) on 16 vCPUs.", "HSE06+SOC single point with band energies (8 atoms, 24 k-points, bands at 2 k-points): 2.2 min on 16 vCPUs (Intel Xeon Platinum 8375C).", "Together these used 43 vCPU-minutes."]}}